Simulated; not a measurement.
{"what": "the O 1s and Si 2p XPS lines at a defect", "defect": "a dangling bond on Si, backed by three Si", "passivant": "OH", "place": "0.6 Å into the Si from interface 1, the upper (001) face of Si under HfO₂", "stack": "HfO₂ on Si(001)", "series": ["XPS lines: one dangling bond's passivants (at H111, a dangling bond on Si, backed by three Si) in a stack of HfO₂ on Si(001), by the passivant", "XPS lines: OH on the dangling bonds in a stack of HfO₂ on Si(001)"], "model": "The clean cell has 237 atoms and is 10.9 × 10.9 Å in the plane. It repeats 17 Å of Si and 14 Å of amorphous HfO₂, with no vacuum. The cell is a periodic stack of 17 Å of Si(001), at its own r²SCAN lattice in the plane, and 14 Å of amorphous HfO₂, of about 10.0 g/cm³. The channel's two faces have 24 Si–O and 4 Si–H bonds, and 2 Si–Si between their own atoms. The film has just enough oxygen to close every shell. The learned potentials NEP89 and PET-MAD melted the film and cooled it over about 160 ps, with restraints that kept the faces' chosen bonds, the layers and a small dipole, and kept it from crystallising. It was chosen from several such quenches for a clean gap and a weak field in the channel, in r²SCAN. r²SCAN made and undid 24 defects in it, to let it settle, and relaxed its atoms and its period. A real interface has many local structures, and this is only one model.", "method": "XPS binding energies by ΔSCF in VASP 6.6.1, with plane waves to 420 eV and PAW potentials, in the screened hybrid HSE06, the meta-GGA r²SCAN and the GGA PBEsol, each self-consistent. A binding energy is the total energy with one core electron taken from one atom, less the ground state's, with the atoms held. The valence electrons relax about the hole. The hole is spherical and has no spin, and the other core electrons are frozen, so there are no multiplets, spin–orbit splittings, satellites or widths. The structures were relaxed beforehand in our DFT code's HSE06. The runs have the one k-point (¼, ¼, ¼). The electron leaves the cell, and the hole's periodic images are removed by this study's own solution of Komsa and Pasquarello's model, with the layers' calculated optical permittivities. That leaves a lone hole at its nearest interface, with the thick layer on each side going on for ever, and with any layer of under 8.5 Å between them as it is. No layer has free carriers. The defect has the lowest form that a search found near its site, from starts that were built by rule or proposed by learned potentials. It's named as it was built, and its bonds show what it became. Only a few of the added and near atoms have a hole. Most near ones were picked for a bond to an added atom or for the largest change of their potential in our DFT code, so they aren't typical. Each charge has the spin that a search for lower electronic states found in our DFT code, and keeps it with the hole. Of the charges that stayed at the defect, those given are up to three that HSE06 has lowest as the Fermi level crosses the gap of Si, with the one at its top, and the neutral one of a bare O vacancy. None under −4 was tried, and those over +4 only for some impurities and added protons. The defect's own images are removed by that model too, with static permittivities, and its cell is lined up with the clean stack at the far atoms. The PAW files are H, Hf_sv_GW, O and Si_GW. VASP's warning from BRMIX comes once, as a charged cell's run starts from neutral atoms' densities, and is harmless there. Where mixing didn't settle, a run went on by direct minimisation, and any error from FEXCP is that first try's.", "known_errors": "Against measurements, this study's HSE06 values (r²SCAN's at metals) were off on average by 0.32 eV (28.4%) in 55 shifts of atoms at interfaces or defects (with the right sign in 50 of the 51 of 0.3 eV or more), 0.33 eV (12.1%) in 16 shifts between layers (with the right sign in 16 of the 16 of 0.3 eV or more) and 0.42 eV (42% of a typical shift of 1 eV) in 38 lines counted from another element's or from a metal's Fermi level. Our marks are 25% with nine right signs in ten for each of the first two groups, and 0.5 eV for the third. By those, the first misses. Without GeO₂'s values, whose miss led us to change Ge's PAW file, the first group was 0.29 eV (26.6%) off, and the first misses. 49 more measured values have no calculated one. A measured peak's assignment to a bonding is itself often inferred, and some were measured on another shell, as Ga's and Ge's 3d. Of the shifts in the first two groups, O's 12 were 0.50 eV (32.1%) off; Si's 36 were 0.20 eV (10.8%) off. As a test of the frozen core, HSE06's shifts between gas molecules were set against all-electron ΔSCF in PySCF: O 1s was, on average over 15 shifts, 0.02 eV (1%) off; Si 2p was, on average over 5 shifts, 0.26 eV (12%) too large. In r²SCAN, a cell of twice the area moved six shifts in three clean stacks by up to 0.04 eV (4% of a shift of 1 eV), and a 4 × 4 mesh of k-points by up to 0.01. A shift between two layers includes this model's interface dipole. Its error can only be judged from the band offsets, which have the functional's own error too. In our DFT code's HSE06 its barrier for holes from Si into amorphous HfO₂, as a mean over its interfaces, is 0.20 eV (8%) under the median of 6 laboratories' measurements, which span 0.6 eV. Over this study's defects the size checks average 0.02, 0.03 and 0.07 eV at charges 0, ±1 and ±2 (about 9, 3 and 6% of the initial-state changes), though far-reaching forms have none. At ±3 and ±4, where few have one, the correction for the defect's images averages 0.4 eV (25%). No higher charge has one, so those are the least sure. ", "conventions": "A shift is positive where the binding energy is higher, and counts from a layer's mean line in the clean stack: O 1s from that of the amorphous HfO₂ and Si 2p from that of the Si. A mean line is that of the layer's regular inner atoms, with their mean initial state and the mean screening of up to three of them. A shift's initial-state part is that of the core's Kohn–Sham level in the ground state, and its final-state part is the rest, which comes from how the hole is screened. Each binding energy is calculated as a difference from the same line in a gas, and put on an absolute scale by the measured O 1s at 539.9 eV in H₂O (as given in Huang, J. Chem. Theory Comput., 20, 7990, 2024) and Si 2p at 107.3 eV in SiH₄ (as given in Ozaki, arXiv:1607.05544, 2016). A shift uses no measured value. The valence edge of Si is its bulk's, at the layer's middle in the clean stack, in each functional's own bands, and a crystal's includes spin–orbit coupling. Its distance from this cell's last filled level is our DFT code's, with r²SCAN's for PBEsol. A measurement from the Fermi level is higher by that level's height over the edge. An IAO charge is an atom's charge in our DFT code's intrinsic atomic orbitals, in HSE06, without the hole. Atoms keep their numbers in the clean stack. A depth counts from the plane that divides two layers, which an interface's own atoms can lie on either side of. Interface 1 is the upper (001) face of Si under HfO₂. Interface 2 is the lower (001) face of Si under HfO₂. Added atoms follow the last. A change is an atom's binding energy with the defect, less its own in the clean stack. Places in Å count from the defect's centre, with z across the layers.", "mean_lines_of_the_clean_stack": [{"line": "Si 2p", "layer": "Si", "inner_atoms": 72, "of_which_a_hole_counts_in_the_mean": 1, "shift_eV": "the zero", "Si 2p binding energy from the valence edge of Si, eV": {"HSE06": 99.17, "r²SCAN": 99.31, "PBEsol": 99.63}, "standard_deviation_of_their_initial_state_shifts_in_PBEsol_eV": 0.08, "slope_of_the_layer's_initial_state_shifts_along_z_in_PBEsol_eV_per_nm": 0.1, "part of the line that is screening by the other layers, in the continuum model, eV": 0.02}, {"line": "O 1s", "layer": "amorphous HfO₂", "inner_atoms": 57, "of_which_a_hole_counts_in_the_mean": 3, "shift_eV": "the zero", "O 1s binding energy from the valence edge of Si, eV": {"HSE06": 529.99, "r²SCAN": 530.26, "PBEsol": 530.58}, "standard_deviation_of_their_initial_state_shifts_in_PBEsol_eV": 0.27, "slope_of_the_layer's_initial_state_shifts_along_z_in_PBEsol_eV_per_nm": 0.28, "part of the line that is screening by the other layers, in the continuum model, eV": -0.06}], "the_same_atoms_in_the_clean_stack": [{"atom": "Si100", "place": "0.6 Å into the Si from interface 1", "bonds_angstrom": {"H111": 1.479, "Si91": 2.344, "Si92": 2.364, "Si99": 2.404}, "iao_charge": 0.05, "Si 2p shift, eV": {"HSE06": 0.0, "r²SCAN": 0.01, "PBEsol": -0.05}, "parts_of_PBEsol's_shift_eV": {"initial_state": -0.19, "final_state": 0.14}}, {"atom": "O192", "place": "2.3 Å into the amorphous HfO₂ from interface 1", "bonds_angstrom": {"Hf182": 2.097, "Hf224": 2.124, "Hf154": 2.139}, "bond_angles_degrees": [94, 119, 122], "iao_charge": -0.82, "O 1s shift, eV": {"HSE06": -0.07, "r²SCAN": -0.08, "PBEsol": -0.09}, "parts_of_PBEsol's_shift_eV": {"initial_state": 0.06, "final_state": -0.15}}], "with_the_defect": [{"charge": "0", "net_spin_moment_mu_B": 0, "Fermi levels at which our DFT code's HSE06 has it lowest of the charges that stayed at the defect, in eV over the valence edge of Si where that layer comes nearest, in a gap of 1.13 eV": [0.0, 1.13], "place": "0.5 Å into the amorphous HfO₂ from interface 1", "new_bonds_angstrom": {"Si100–O238": 1.64, "O238–H239": 0.99}, "atoms_with_a_hole": [{"atom": "O238", "which": "added", "place": "0.8 Å into the amorphous HfO₂ from interface 1", "bonds_angstrom": {"H239": 0.99, "Si100": 1.64}, "bond_angles_degrees": [115], "iao_charge": -0.85, "O 1s shift, eV": {"HSE06": 0.74, "r²SCAN": 0.78, "PBEsol": 0.62}, "parts_of_PBEsol's_shift_eV": {"initial_state": 0.22, "final_state": 0.4}}, {"atom": "Si100", "which": "bonded to the added O", "place": "0.7 Å into the Si from interface 1", "bonds_angstrom": {"O238": 1.64, "Si91": 2.331, "Si92": 2.369, "Si99": 2.418}, "iao_charge": 0.54, "Si 2p shift, eV": {"HSE06": 0.58, "r²SCAN": 0.58, "PBEsol": 0.49}, "parts_of_PBEsol's_shift_eV": {"initial_state": 0.22, "final_state": 0.27}, "change_eV": {"HSE06": 0.58, "r²SCAN": 0.58, "PBEsol": 0.54}, "parts_of_PBEsol's_change_eV": {"initial_state": 0.41, "final_state": 0.13}}, {"atom": "O192", "which": "2.5 Å from the defect's centre", "place": "2.4 Å into the amorphous HfO₂ from interface 1", "bonds_angstrom": {"Hf182": 2.098, "Hf154": 2.146, "Hf224": 2.198}, "bond_angles_degrees": [93, 122, 122], "iao_charge": -0.82, "O 1s shift, eV": {"HSE06": 0.24, "r²SCAN": 0.25, "PBEsol": 0.22}, "parts_of_PBEsol's_shift_eV": {"initial_state": 0.26, "final_state": -0.04}, "change_eV": {"HSE06": 0.31, "r²SCAN": 0.32, "PBEsol": 0.32}, "parts_of_PBEsol's_change_eV": {"initial_state": 0.21, "final_state": 0.11}}], "near_atoms_angstrom": {"O238": [-0.15, 0.37, 0.31], "H239": [0.51, -0.09, 0.88], "Si100": [-0.36, -0.28, -1.19], "O192": [1.63, -0.08, 1.9], "Si92": [1.6, -1.21, -2.14], "Si99": [-1.99, -2.06, -1.04], "Si91": [-1.24, 1.51, -2.4], "Hf224": [1.35, 2.1, 1.97], "O164": [-0.65, 2.47, 1.91], "O112": [2.69, 1.97, 0.24], "O110": [-2.33, -2.47, 0.48], "Hf182": [1.02, -1.32, 3.48], "Hf154": [3.68, 0.09, 1.32], "O210": [-0.79, -0.26, 3.88], "O114": [3.41, -2.16, 0.78], "O157": [-3.09, 0.85, 2.61], "Si84": [0.31, -2.52, -3.66], "O150": [0.66, 2.14, 3.93], "Si89": [-1.02, -3.84, -2.23], "Si96": [-3.75, -1.16, -2.34], "Si83": [-2.56, 0.21, -3.82]}, "PBEsol's initial-state changes of the near atoms' lines, with no hole, eV": {"Si100 2p": 0.41, "O192 1s": 0.21, "Si92 2p": -0.12, "Si99 2p": -0.08, "Si91 2p": -0.15, "Hf224 4f": 0.19, "O164 1s": -0.08, "O112 1s": 0.02, "O110 1s": 0.0, "Hf182 4f": -0.04, "Hf154 4f": 0.0, "O210 1s": 0.0, "O114 1s": -0.02, "O157 1s": 0.0, "Si84 2p": 0.0, "O150 1s": -0.03, "Si89 2p": -0.02, "Si96 2p": -0.02, "Si83 2p": -0.03}}], "agreement_of_the_functionals_on_the_changes": {"margin": 0.1, "all methods": {"on_each_atom's_sign": {"agree": 2, "disagree": 0}, "on_each_pair's_order": {"agree": 1, "disagree": 0}}, "r²SCAN against HSE06": {"on_each_atom's_sign": {"agree": 2, "disagree": 0}, "on_each_pair's_order": {"agree": 1, "disagree": 0}, "mean_difference": 0.005, "mean_absolute_difference_as_percent_of_the_mean_size": 1.1, "mean_absolute_difference_in_changes_between_atoms_as_percent_of_their_mean_size": 3.7}, "PBEsol against HSE06": {"on_each_atom's_sign": {"agree": 2, "disagree": 0}, "on_each_pair's_order": {"agree": 1, "disagree": 0}, "mean_difference": -0.015, "mean_absolute_difference_as_percent_of_the_mean_size": 5.6, "mean_absolute_difference_in_changes_between_atoms_as_percent_of_their_mean_size": 18.5}}, "median minutes for one hole on 32 CPUs, with each functional starting from the last one's orbitals": {"PBEsol": 7.1, "r²SCAN": 7.0, "HSE06": 34.8}, "run_times": ["single points of the ground state in VASP, in PBEsol, then r²SCAN, then HSE06, 2 runs (237 to 238 atoms): 2,906 to 3,259 s each on 32 vCPUs (AMD EPYC).", "single points with a core hole in VASP, in PBEsol, then r²SCAN, then HSE06, 9 runs (237 to 238 atoms): 1,844 to 4,343 s each on 32 vCPUs (AMD EPYC, Intel Xeon)."]}